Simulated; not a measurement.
{"formula": "BaHo2ZnO5", "space_group": "Pnma", "property": "the electronic and static permittivities, Born charges and optical vibrations at Γ", "method": {"name": "the dielectric response, starting from the crystal as relaxed in r²SCANh", "program": "our DFT code", "run_in": "r²SCANh", "by_quantity": ["birefringence: r²SCANh, of the electrons alone, at long wavelengths; in size", "refractive index: r²SCANh, of the electrons alone, at long wavelengths"], "in_general": "Perturbation theory gives the electronic permittivity and, except in most magnets, the Born charges. Where it can't take the ground state's functional, another stands in. Harmonic vibrations give the ions' part. Against measurements, r²SCAN's electronic permittivity was typically 5% off (HSE06's 2%), at worst 31% high or 66% low, and the top frequency 3%. Across 120 crystals, r²SCAN's static permittivity was typically 4% off below 20, and 21% above. Our DFT code gives the electrons' response and force constants. A repeat uses VASP. Our own scripts take slopes where runs give only forces or Berry phases, impose symmetry and sum rules, find the modes, and apply Gonze and Lee's formulas.", "caveats": ["Our DFT code calculated the response to a field and the vibrations at Γ by perturbation theory in r²SCANh, for the relaxed crystal. The force constants come from a coarser k-mesh than usual, and are corrected by the change that r²SCAN shows between the two. The field's k-mesh was a little too coarse. So the response is corrected by two thirds of the change that r²SCAN shows from that mesh to a converged one, since HSE06's electronic permittivity changed by about that share in our tests.", "Our PAW files hold the 4f electrons of Ho in the core, as those of a trivalent ion, so its 4f moments and levels are left out unless a method treats that shell by name."]}, "structure": {"cell": {"a": 12.248, "b": 5.67, "c": 7.014}, "sites": [["Ba", "4c", 0.1005, 0.25, 0.0776], ["Ho", "4c", 0.2079, 0.25, 0.6206], ["Ho", "4c", 0.4256, 0.25, 0.9002], ["Zn", "4c", 0.3493, 0.25, 0.3091], ["O", "4c", 0.3987, 0.25, 0.5758], ["O", "8d", 0.066, 0.5022, 0.6649], ["O", "8d", 0.2248, 0.0009, 0.3594]], "relaxed_in": "r²SCANh", "starting_structure": "a measured one from the Crystallography Open Database"}, "values": {"electronic_permittivity": 4.03, "static_permittivity": 18.0, "refractive_index": 2.008, "birefringence": 0.017, "lowest_optical_vibration_at_Γ_in_cm⁻¹": 55, "highest_vibration_at_Γ_without_the_longitudinal_shift_in_cm⁻¹": 621, "highest_vibration_at_Γ_with_the_longitudinal_shift_in_cm⁻¹": 621}, "notes_on_the_results": {"notes": ["Our DFT code calculated the response to a field and the vibrations at Γ by perturbation theory in r²SCANh, for the relaxed crystal. The force constants come from a coarser k-mesh than usual, and are corrected by the change that r²SCAN shows between the two. The field's k-mesh was a little too coarse. So the response is corrected by two thirds of the change that r²SCAN shows from that mesh to a converged one, since HSE06's electronic permittivity changed by about that share in our tests. Uncorrected, its mean is 3.99.", "Electronic permittivity ε∞, with the ions held: 4.06 along a, 4.03 along b and 3.99 along c, with a mean of 4.03. Well below the gap and above the vibrations, the mean gives a refractive index of 2.008, and the birefringence is 0.017.", "Born charges in e, as means over directions, with their range over an element's sites: Ba +2.76, Ho +3.68 to +3.79, Zn +2.08, O −2.49 to −2.43.", "Static permittivity, with the ions free and the cell held: 17.2 along a, 19.5 along b and 17.4 along c, with a mean of 18.0. Of the 14.0 that the ions add to the mean, 1.91 comes from the vibration at 301 cm⁻¹ (kinetic energy 79% O and 15% Zn), 1.87 from that at 282 cm⁻¹ (78% O and 13% Ho) and 1.85 from that at 226 cm⁻¹ (90% O). The lowest vibration that adds 0.1 or more is at 74 cm⁻¹ (71% Ba and 25% Ho), and adds 0.15. The polar vibrations' mean frequency, weighted by what each adds and taken over inverse squares, is 169 cm⁻¹.", "Optical vibrations at Γ, without the longitudinal shift, run from 55 to 621 cm⁻¹, and number 105. The lowest one's kinetic energy is 53% Ho, 21% Ba and 18% O, and the highest one's 99% O. With the field that a long polar wave brings, the polar vibrations reach 619 cm⁻¹ at most, so the highest frequency is still the 621 of one that isn't polar."]}, "run_times": {"this_calculation": ["Our DFT code, r²SCANh DFPT Γ-point phonons with their ground state (36 atoms, 8 k-points): 64 min on 16 vCPUs (AMD EPYC).", "Our DFT code, r²SCAN DFPT Γ-point phonons with their ground state, 2 runs (36 atoms): 5.1 min (8 k-points) and 9.3 min (24 k-points) on 16 vCPUs (AMD EPYC).", "Our DFT code, r²SCANh single point (36 atoms, 6 k-points): 57 s on 16 vCPUs (AMD EPYC).", "Our DFT code, r²SCANh DFPT permittivity and Born charges with their ground state (36 atoms, 6 k-points): 9.9 min on 16 vCPUs (Intel Xeon).", "Our DFT code, r²SCAN DFPT permittivity and Born charges with their ground state, 2 runs (36 atoms): 3.2 min (6 k-points) and 3.9 min (24 k-points, 96-point k-mesh for the field's response in a reduced basis) on 16 vCPUs.", "Together these used 26 vCPU-hours."]}}